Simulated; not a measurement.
{"formula": "Ba12RhAu5", "space_group": "C2/m", "property": "electric field gradients and quadrupole couplings", "method": {"name": "r²SCAN+rVV10", "program": "dft", "known_error": "These runs use's own PAW data, which differ from the ground state's."}, "notes": ["The gradients are for atoms at rest. Vzz is the tensor's principal value of largest size. A coupling is the size of eQVzz/h, for the isotope's tabulated quadrupole moment Q (Stone, IAEA, INDC(NDS)-0833, 2021). A site's number counts its element's sites in the structure's order.", "Spin–orbit coupling is left out, which can move the gradients at and beside Au. In our tests it moved some heavy elements' by next to nothing, and Bi's in Bi₂Se₃ by over half."], "caution": "Some of these results are doubtful; see the notes after them.", "values": {"sites": {"Ba1": {"Vzz_1e21_V_per_m2": -0.24, "asymmetry": 0.27, "isotope": "137Ba", "quadrupole_coupling_size_MHz": 1.36, "highest_NQR_line_MHz": 0.688}, "Ba2": {"Vzz_1e21_V_per_m2": 1.03, "asymmetry": 0.38, "isotope": "137Ba", "quadrupole_coupling_size_MHz": 5.89, "highest_NQR_line_MHz": 3.02}, "Ba3": {"Vzz_1e21_V_per_m2": -0.75, "asymmetry": 0.22, "isotope": "137Ba", "quadrupole_coupling_size_MHz": 4.28, "highest_NQR_line_MHz": 2.16}, "Ba4": {"Vzz_1e21_V_per_m2": 1.11, "asymmetry": 0.24, "isotope": "137Ba", "quadrupole_coupling_size_MHz": 6.35, "highest_NQR_line_MHz": 3.21}, "Rh": {"Vzz_1e21_V_per_m2": -0.42, "asymmetry": 0.04}, "Au1": {"Vzz_1e21_V_per_m2": 7.01, "asymmetry": 0.3, "Vzz_axis": "at 44° to its shortest bond (to Ba)", "isotope": "197Au", "quadrupole_coupling_size_MHz": 92.7, "highest_NQR_line_MHz": 47.1}, "Au2": {"Vzz_1e21_V_per_m2": -5.56, "asymmetry": 0.01, "Vzz_axis": "at 58° to its shortest bond (to Ba)", "isotope": "197Au", "quadrupole_coupling_size_MHz": 73.5, "highest_NQR_line_MHz": 36.7}, "Au3": {"Vzz_1e21_V_per_m2": 6.65, "asymmetry": 0.21, "Vzz_axis": "at 53° to its shortest bond (to Ba)", "isotope": "197Au", "quadrupole_coupling_size_MHz": 88.0, "highest_NQR_line_MHz": 44.3}}}, "structure": {"cell": {"a": 8.096, "b": 14.013, "c": 15.267, "beta": 100.18}, "sites": [["Ba", "4i", 0.1282, 0, 0.3841], ["Ba", "4i", 0.2754, 0, 0.8871], ["Ba", "8j", 0.1265, 0.3334, 0.379], ["Ba", "8j", 0.1943, 0.1567, 0.1128], ["Rh", "2a", 0, 0, 0], ["Au", "2d", 0, 0.5, 0.5], ["Au", "4g", 0, 0.3334, 0], ["Au", "4h", 0, 0.1685, 0.5]], "relaxed_in": "r²SCAN+rVV10", "starting_structure": "a calculated one from the Alexandria database"}, "ground_state": {"method": "r²SCAN+rVV10", "program": "dft", "energy_above_hull_meV_per_atom": 22, "magnetic_order": "none"}, "notes_on_the_results": {"notes": ["By Löwdin's projections in the DFT code, Au1's d orbitals hold 9.68 electrons, and dxy + dx²−y² − (dxz + dyz)/2 − dz² is 0.00, with z along the axis of Vzz; Au2's d orbitals hold 9.70 electrons, and dxy + dx²−y² − (dxz + dyz)/2 − dz² is −0.01, with z along the axis of Vzz; Au3's d orbitals hold 9.68 electrons, and dxy + dx²−y² − (dxz + dyz)/2 − dz² is 0.00, with z along the axis of Vzz. These counts move charge from anions to cations, so they compare only between sites with like neighbours, and to about 0.03 electron. A positive imbalance makes Vzz more positive, but uneven p orbitals, which aren't counted, often outweigh it.", "The gradient at Au1, Au2 and Au3 is less sure than the known error says. Those of linear gold(I) were 11 to 38% too small, and those of square-planar gold(III) up to 1.9 mm/s off, most of all where the measured one is near zero.", "At Ba1, Ba2, Ba3, Ba4 and Rh, a coarser mesh of k-points may change the gradient by up to a quarter, or by 0.04 × 10²¹ V/m² where it is small."]}, "run_times": {"this_property": ["r²SCAN+rVV10 single point with electric field gradients (18 atoms, 252 k-points): 2.2 min on 16 vCPUs (Intel Xeon).", "r²SCAN+rVV10 single point with electric field gradients on a coarser k-mesh as a check (18 atoms, 135 k-points): 3.7 min on 4 vCPUs (Intel Xeon).", "r²SCAN+rVV10 single point (18 atoms, 135 k-points): 71 s on 16 vCPUs (AMD EPYC).", "Together these used 69 vCPU-minutes."]}}